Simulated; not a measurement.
{"formula": "Bi2W2O9", "space_group": "Pbcn", "property": "orbital make-up of the electronic states", "method": {"name": "r²SCAN, with Löwdin's projections of the states", "program": "our DFT code", "known_error": "In our tests on 61 crystals, our DFT code and VASP agreed within 0.05 eV on a centre and 1 point on a share nine times in ten, but another choice of orbitals often changes a share by 10 to 60% of itself, and typically moves a centre by 0.1 eV, or by 0.3 for an early metal's d and 0.7 for a metal's p."}, "notes": ["Our DFT code projects the states on free atoms' orbitals, made orthogonal by Löwdin's method, and our own script averages over energy, so counts and shares are approximate.", "A shell's centre is the mean energy of the middle 80% of its filled states, over all its element's atoms, and its marks are the means around their 10% and 90% points. Its count includes its share of the bonds, so a formally empty shell has one too.", "What a shell has below the lowest energy that is counted, as in the 2s bands of N, O and F, is left out, so its count can be short.", "Energies are from the valence-band top, and states are counted down to −12 eV, or −17 for Bi 6s. A shell may have gaps between its marks, so its centre is a mean and needn't be a level. Weight in a distant band can pull a mark far out, and the centre too.", "The shares of the highest filled and the lowest empty state are means over any states that are degenerate with them. Those within 0.3 eV can differ, since a flatter band nearby can outweigh that state.", "The rest of the states lies in shells that aren't named, such as most elements' outer s, or in no orbital, as between the atoms. Most metals' empty p shells aren't projected on, so their neighbours' counts and shares take in part of that weight.", "These states are calculated without spin–orbit coupling, which would split Bi 6p and W 5d."], "structure": {"cell": {"a": 23.838, "b": 5.436, "c": 5.457}, "sites": [["Bi", "8d", 0.1963, 0.2281, 0.1343], ["W", "8d", 0.0764, 0.2544, 0.6665], ["O", "4c", 0, 0.6911, 0.25], ["O", "8d", 0.0655, 0.0425, 0.4253], ["O", "8d", 0.0879, 0.4693, 0.9938], ["O", "8d", 0.1514, 0.1808, 0.7268], ["O", "8d", 0.2497, 0.0122, 0.4142]], "relaxed_in": "r²SCAN", "starting_structure": "a measured one from the Crystallography Open Database"}, "values": {"filled_shells": {"Bi 6s": {"electrons_per_atom": 1.8, "centre_eV": -7.85, "lower_mark_eV": -9.7, "upper_mark_eV": -0.7}, "Bi 6p": {"electrons_per_atom": 1.3, "centre_eV": -3.27, "lower_mark_eV": -5.2, "upper_mark_eV": -1.0}, "W 5d": {"electrons_per_atom": 3.1, "centre_eV": -4.45, "lower_mark_eV": -6.2, "upper_mark_eV": -2.5}, "O 2p": {"electrons_per_atom": 4.9, "centre_eV": -2.65, "lower_mark_eV": -5.5, "upper_mark_eV": -0.7}}, "shares_within_0.3_eV_of_the_valence_band_top_percent": {"O 2p": 79, "Bi 6s": 13, "Bi 6p": 6, "W 5d": 1, "the rest": 2}, "shares_within_0.3_eV_of_the_conduction_band_bottom_percent": {"W 5d": 69, "O 2p": 26, "Bi 6p": 2, "the rest": 3}, "shares_of_the_highest_filled_state_percent": {"O 2p": 80, "Bi 6s": 13, "Bi 6p": 5, "the rest": 2}, "shares_of_the_lowest_empty_state_percent": {"W 5d": 71, "O 2p": 24, "Bi 6p": 2, "the rest": 3}}, "ground_state": {"method": "r²SCAN", "program": "our DFT code", "energy_above_hull_meV_per_atom": 0, "magnetic_order": "none"}, "notes_on_the_results": {"notes": ["The remaining notes are on the crystal's structure and ground state.", "Without spin–orbit coupling, a wide gap in r²SCAN of an oxide of Bi is typically within about 10% of the measured edge of absorption."]}, "run_times": {"this_property": ["Our DFT code, r²SCAN single point with density of states (52 atoms, 75 k-points, 300-point k-mesh for the density of states): 2.7 min on 16 vCPUs (Intel Xeon)."]}}